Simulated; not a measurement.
{"formula": "CaB3O3(OH)5·4H2O", "space_group": "P2_1/c", "property": "relaxed structure and ground state", "method": {"name": "rev-vdW-DF2", "program": "VASP 6.6.1", "in_general": "The crystal is relaxed with density functional theory in VASP, a plane-wave PAW code, using rev-vdW-DF2, a nonlocal van der Waals functional, with spin. DFT starts from a learned potential's guess (PET-MAD or PET-OMat) where that lies near the starting structure, and from the starting structure too where the guess goes far. A few collinear magnetic orders are tried wherever a moment survives, and the relaxation keeps the starting symmetry unless such an order lowers it. All this is at 0 K, for perfectly ordered crystals, without zero-point energy, spin–orbit coupling or a Hubbard U. VASP gives the energies, forces and stresses, and our own optimiser moves the atoms and the cell, with the stress corrected for the finite cutoff."}, "caution": "Some of these results are doubtful; see the notes after them.", "values": {"volume_Å3_per_atom": 8.22, "density_g_per_cm3": 1.93, "formation_energy_eV_per_atom": -1.605, "band_gap_eV": 5.08, "least_direct_gap_eV": 5.08, "magnetic_order": "none"}, "structure": {"cell": {"a": 8.354, "b": 11.378, "c": 10.925, "beta": 113.27}, "sites": [["Ca", "4e", 0.1409, 0.1422, 0.0191], ["H", "4e", 0.0383, 0.7017, 0.798], ["H", "4e", 0.1998, 0.7204, 0.027], ["H", "4e", 0.197, 0.0494, 0.4212], ["H", "4e", 0.1681, 0.0987, 0.5922], ["H", "4e", 0.2851, 0.1024, 0.2895], ["H", "4e", 0.3351, 0.5965, 0.6517], ["H", "4e", 0.3484, 0.5888, 0.8486], ["H", "4e", 0.3505, 0.1428, 0.5935], ["H", "4e", 0.3819, 0.0793, 0.8967], ["H", "4e", 0.3723, 0.7232, 0.8321], ["H", "4e", 0.3429, 0.2365, 0.3095], ["H", "4e", 0.4495, 0.6366, 0.1956], ["H", "4e", 0.5016, 0.6509, 0.4835], ["B", "4e", 0.0143, 0.5266, 0.7503], ["B", "4e", 0.1881, 0.6095, 0.4449], ["B", "4e", 0.2392, 0.5819, 0.2317], ["O", "4e", 0.0023, 0.6524, 0.7173], ["O", "4e", 0.0357, 0.5347, 0.378], ["O", "4e", 0.1032, -0.0051, 0.6814], ["O", "4e", 0.1171, 0.7238, 0.4639], ["O", "4e", 0.1948, 0.4955, 0.8422], ["O", "4e", 0.2212, 0.1498, 0.5441], ["O", "4e", 0.2932, 0.6268, 0.3596], ["O", "4e", 0.3249, 0.6106, 0.1505], ["O", "4e", 0.2994, 0.5501, 0.5688], ["O", "4e", 0.3374, 0.1675, 0.2524], ["O", "4e", 0.382, 0.154, 0.9411], ["O", "4e", 0.4245, 0.6468, 0.8267]], "relaxed_in": "rev-vdW-DF2", "starting_structure": "one from the Crystallography Open Database (Clark, Acta Crystallographica, 1959, doi:10.1107/S0365110X59000457), to which we added H by geometry", "before_relaxation": {"space_group": "P2_1/c", "cell": {"a": 8.405, "b": 12.06, "c": 10.63, "beta": 114}, "sites": [["Ca", "4e", 0.16, 0.129, 0.022], ["H", "4e", 0.0565, 0.7186, 0.7778], ["H", "4e", 0.154, 0.7328, 0.0218], ["H", "4e", 0.2016, 0.0012, 0.4505], ["H", "4e", 0.2063, 0.1214, 0.6147], ["H", "4e", 0.2621, 0.113, 0.2819], ["H", "4e", 0.3215, 0.5918, 0.6401], ["H", "4e", 0.3351, 0.6268, 0.8426], ["H", "4e", 0.3404, 0.1774, 0.5594], ["H", "4e", 0.3449, 0.0835, 0.882], ["H", "4e", 0.3817, 0.7485, 0.8033], ["H", "4e", 0.3879, 0.2204, 0.3163], ["H", "4e", 0.4121, 0.5927, 0.134], ["H", "4e", 0.4874, 0.6446, 0.5036], ["B", "4e", 0.024, 0.533, 0.768], ["B", "4e", 0.165, 0.608, 0.427], ["B", "4e", 0.211, 0.578, 0.206], ["O", "4e", 0.01, 0.652, 0.72], ["O", "4e", 0.018, 0.532, 0.361], ["O", "4e", 0.081, 0.01, 0.664], ["O", "4e", 0.088, 0.708, 0.457], ["O", "4e", 0.213, 0.514, 0.863], ["O", "4e", 0.216, 0.166, 0.54], ["O", "4e", 0.248, 0.631, 0.326], ["O", "4e", 0.29, 0.601, 0.123], ["O", "4e", 0.296, 0.56, 0.548], ["O", "4e", 0.356, 0.15, 0.264], ["O", "4e", 0.385, 0.149, 0.943], ["O", "4e", 0.414, 0.669, 0.812]]}}, "notes_on_the_results": {"notes": ["Relaxed CaB₃O₃(OH)₅·4H₂O: space group P2_1/c, 116 atoms in the primitive cell, 8.22 Å³ per atom, 1.93 g/cm³", "Neighbours: Ca has 8 O at 2.38 to 2.50 Å. H1, H2, H6, H10, H11 and H13 have 1 O at 0.99 to 1.00 Å, and face 1 O at 1.75 to 1.90 Å (O–H···O 165 to 174°). H3, H4, H5, H7, H8 and H12 have 1 O at 1.00 to 1.02 Å, and face 1 O at 1.58 to 1.75 Å (O–H···O 165 to 177°). H9 has 1 O at 0.98 Å, and faces 1 O at 2.44 Å (O–H···O 149°). B1 and B2 have 4 O at 1.46 to 1.52 Å. B3 has 3 O (1 at 1.36, 1 at 1.38 and 1 at 1.39 Å). O1, O4 and O9 have 1 H at 0.99 Å, 1 B at 1.47 to 1.48 Å and 1 Ca at 2.38 to 2.50 Å. O2 has 2 B at 1.46 and 1.47 Å (128° apart) and 2 Ca at 2.48 and 2.50 Å. O3 and O7 have 2 B at 1.36 to 1.52 Å (122 to 124° apart). O5 and O8 have 1 H at 1.00 Å and 1 B at 1.38 to 1.49 Å. O6, O10 and O11 have 2 H at 0.98 to 1.02 Å (101 to 106° apart) and 1 Ca at 2.44 to 2.48 Å. O12 has 2 H at 0.99 and 1.01 Å (103° apart). The shortest Ca–Ca distance is 3.93 Å.", "The strongest bonds, judged by their lengths, form separate Ca₂H₂₂B₆O₂₂ and H₂O groups, and the shortest contact between those is H–O at 1.65 Å. Between atoms other than H it is O–O at 2.63 Å.", "DFT ends in this structure from the starting structure. From a learned potential's guess it ends with 104 of the 116 atoms over 0.15 Å from their places here, by up to 0.98 Å for H, in a cell that is strained by up to 6%. That is 315 meV lower for all 116 atoms together, though on another k-mesh.", "Formation energy: −1.605 eV per atom, from fcc Ca (space group Fm-3m), H₂ molecules, α-rhombohedral B (space group R-3m) and O₂ molecules.", "Magnetism: no moments survive from a start with parallel spins.", "Band gap (rev-vdW-DF2): 5.08 eV, direct, at Γ."]}, "run_times": {"this_calculation": ["The learned potential PET-MAD, first guess at the structure, which DFT may not use (116 atoms): 77 s on 4 vCPUs (AMD EPYC).", "VASP, rev-vdW-DF2 single point, 2 runs (116 atoms, 6 k-points, spin-polarised, light settings): 7.5 to 10 min each on 32 vCPUs.", "The learned potential PET-OMat, finite-difference Hessian to precondition DFT's relaxation, 6 runs (116 atoms): 56 to 64 s each on 4 vCPUs (AMD EPYC), summing to 6.0 min.", "VASP, rev-vdW-DF2 relaxation, 5 runs (116 atoms): from 15 min (4 k-points, 3 steps) to 51 min (24 k-points, 3 steps) on 32 vCPUs, summing to 2.8 h.", "VASP, rev-vdW-DF2 relaxation, unconverged (116 atoms, 4 k-points, 26 steps): 1.9 h on 32 vCPUs (AMD EPYC).", "VASP, rev-vdW-DF2 single point with band energies (116 atoms, 12 k-points, bands at 60 k-points): 55 min on 32 vCPUs (AMD EPYC).", "Together these used 190 vCPU-hours."]}}